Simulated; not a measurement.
{"material": "PdSn₄ on ZnTe(001)", "family": "metallic compounds on III–V and II–VI semiconductors", "design": {"semiconductor": "ZnTe", "face": "(001)", "contact": "PdSn4"}, "name": "PdSn₄ on ZnTe(001)", "semiconductor": "ZnTe", "semiconductor_face": "(001)", "contact": "PdSn4", "contact_structure": "relaxed from COD 1536196", "contact_space_group": "Ccce", "spin": "none, so any magnetic order is left out", "terminating_element": null, "segregated_element": null, "method": "Periodic cells of alternating semiconductor and contact, each with two interfaces and its own orientation of the contact, which takes the strain. The learned potential PET-MAD chose each cell's endings and arrangement. Our DFT code then relaxed all but the semiconductor's middle in r²SCAN (PAW, 480 eV). A barrier joins r²SCAN's Fermi level to the bulk's HSE06 band edges through the electrostatic potential in that middle, with spin–orbit coupling in the valence edge. It and the interface energy are means of the cell's two interfaces. The interface energy is against the bulk semiconductor and the strained contact, whose strain energy is the learned potential's, at the chemical potentials given, which are in the middle of any range that is left free, and against the pure element for any added atoms. That with no reservoir has each cell at the potentials that favour it least, of those that the two crystals allow. A relaxation has settled once its forces are under 0.12 eV/Å and the next step promises under 0.03 eV, or once they are under 0.35 eV/Å and two steps have gained under 0.03 eV.", "check_against_measurements": {"summary": "This method failed its comparison with measurements on such contacts. Against 47 published barriers of cleanly laid contacts on III–V crystals, nearly all pure metals and two on an antimony-covered face, it was 0.30 eV off (root mean square), and 0.19 eV too low on average. The difference between two contacts on one crystal was 0.22 eV off, which is worse than the 0.17 eV of predicting none, though the difference between two semiconductors under one metal did beat that. These compounds, the ordered alloys and interface energies are unchecked. So these values are this method's, and aren't known to be a real contact's.", "properties": {}}, "notes": ["every interface is clean and at 0 K; the search lets the outer 3 to 4 Å of each crystal mix, which for a reactive metal can take up most or all of the contact, as that may be only 11 Å thick", "the search is short and can miss the lowest arrangement, and the barriers have no image lowering or band bending", "the k-mesh is shifted to leave out the zone's centre, so states at a band's very edge aren't sampled; a negative barrier means that the Fermi level lies in the band, and its size is rough", "VASP supplied the band edges' small steps from the k-mesh to the true extrema, and the spin–orbit shift", "the comparison with measurements above has no II–VI crystal; in a separate one, electron barriers on ZnS, ZnTe and CdTe were nearly 0.4 eV too low"], "caution": "Some of these results are doubtful; see the notes after them.", "electron_barrier_eV": 1.21, "hole_barrier_eV": 0.75, "hse06_band_gap_eV": 1.96, "interface_energy_J_per_m2": 0.55, "interface_energy_with_no_reservoir_J_per_m2": 0.84, "values_are": "means over the cells", "cells_without_a_result": 0, "barrier_standard_error_eV": 0.09, "barrier_standard_error_is": "from these cells' scatter", "chemical_potentials_against_the_elements_eV": {"Zn": -0.57, "Te": -0.57, "Pd": -0.63, "Sn": -0.16}, "cells": [{"contact_face": "(100)", "contact_strains_percent": [5.9, -5.0], "area_angstrom2": 74.8, "formula": "Pd8Sn31Te32Zn28", "electron_barrier_eV": 1.07, "hole_barrier_eV": 0.89, "interface_energy_J_per_m2": 0.46, "rough_electron_barriers_at_the_semiconductors_upper_and_lower_faces_from_the_field_in_its_middle_eV": [1.12, 1.01], "k_mesh": [4, 2, 1], "largest_force_eV_per_angstrom": 0.067, "relaxation_settled": true, "thickest_mixed_layer_angstrom": 0.0, "contact_atoms": 39, "contact_atoms_over_3.6_angstrom_from_the_semiconductors": 31, "structure_from_the_learned_potential": {"lattice_angstrom": [[4.324, 4.324, 0.0], [-8.647, 8.647, 0.0], [2.388, -6.169, 37.159]], "species": ["Sn", "Sn", "Sn", "Sn", "Sn", "Sn", "Sn", "Sn", "Pd", "Pd", "Sn", "Sn", "Sn", "Sn", "Te", "Te", "Te", "Te", "Zn", "Zn", "Zn", "Zn", "Te", "Te", "Te", "Te", "Zn", "Zn", "Zn", "Zn", "Te", "Te", "Te", "Te", "Zn", "Zn", "Zn", "Zn", "Te", "Te", "Te", "Te", "Zn", "Zn", "Zn", "Zn", "Te", "Te", "Te", "Te", "Zn", "Zn", "Zn", "Zn", "Te", "Te", "Te", "Te", "Zn", "Zn", "Zn", "Zn", "Te", "Te", "Te", "Te", "Zn", "Zn", "Zn", "Zn", "Te", "Te", "Te", "Te", "Sn", "Sn", "Sn", "Pd", "Pd", "Sn", "Sn", "Sn", "Sn", "Sn", "Sn", "Sn", "Sn", "Pd", "Pd", "Sn", "Sn", "Sn", "Sn", "Sn", "Sn", "Sn", "Sn", "Pd", "Pd"], "cartesian_positions_angstrom": [[-2.491, 10.682, -15.229], [-1.815, 6.611, -15.267], [-6.648, 10.482, -15.243], [-1.981, 2.493, -15.272], [-4.606, 12.668, -14.341], [-3.937, 4.609, -14.274], [0.276, 4.633, -14.373], [-4.712, 8.343, -14.264], [-2.164, 8.631, -13.497], [0.003, 2.168, -13.388], [-3.288, 10.704, -12.006], [-1.022, 6.576, -12.018], [-6.424, 10.744, -11.84], [2.108, 6.558, -11.842], [-6.519, 8.499, -9.953], [-2.128, 4.484, -9.953], [-2.159, 8.643, -10.013], [2.164, 4.328, -9.88], [-4.31, 8.582, -8.442], [-4.335, 4.395, -8.437], [-8.616, 8.64, -8.366], [-0.029, 4.333, -8.366], [0.0, 2.163, -6.884], [0.005, 6.534, -6.909], [-4.324, 6.489, -6.864], [-4.328, 10.764, -6.908], [-2.162, 10.809, -5.35], [2.162, 2.162, -5.35], [2.162, 6.486, -5.35], [-2.162, 6.486, -5.35], [-6.486, 8.647, -3.822], [2.162, 4.324, -3.822], [-2.162, 4.324, -3.822], [-2.162, 8.647, -3.822], [0.0, 8.647, -2.293], [-4.324, 8.647, -2.293], [4.324, 4.324, -2.293], [0.0, 4.324, -2.293], [-4.324, 6.486, -0.764], [-4.324, 10.809, -0.764], [0.0, 2.162, -0.764], [0.0, 6.486, -0.764], [2.162, 6.486, 0.764], [-2.162, 6.486, 0.764], [-2.162, 10.809, 0.764], [2.162, 2.162, 0.764], [-2.162, 4.324, 2.293], [-2.162, 8.647, 2.293], [-6.486, 8.647, 2.293], [2.162, 4.324, 2.293], [4.324, 4.324, 3.822], [0.0, 4.324, 3.822], [0.0, 8.647, 3.822], [-4.324, 8.647, 3.822], [0.0, 2.162, 5.35], [0.0, 6.486, 5.35], [-4.324, 6.486, 5.35], [-4.324, 10.809, 5.35], [-2.163, 10.811, 6.88], [2.166, 2.108, 6.87], [2.163, 6.501, 6.855], [-2.167, 6.519, 6.868], [2.235, 4.309, 8.349], [-2.237, 4.346, 8.392], [-2.229, 8.661, 8.432], [-6.437, 8.618, 8.457], [0.021, 4.343, 9.714], [-4.295, 12.764, 9.943], [-4.415, 4.487, 9.95], [-4.316, 8.635, 10.113], [0.064, 2.181, 11.216], [-0.053, 6.478, 11.267], [-4.126, 10.78, 11.651], [-4.482, 6.475, 11.673], [-2.123, 2.431, 13.103], [-2.058, 5.461, 13.194], [2.165, 2.483, 13.267], [-4.004, 6.717, 14.518], [2.425, 4.682, 14.725], [-7.937, 9.279, 15.301], [-3.838, 9.258, 15.402], [-0.094, 8.59, 15.543], [-0.069, 4.443, 15.63], [-6.094, 7.086, 16.238], [-2.141, 6.491, 16.428], [-2.22, 2.374, 16.506], [-5.818, 11.314, 16.527], [0.296, 2.454, 17.647], [-1.949, 8.971, 17.639], [-4.516, 8.693, 18.578], [-3.708, 4.873, 18.668], [0.468, 5.005, 18.749], [4.328, 4.276, 18.694], [-1.685, 2.833, 19.659], [-2.324, 10.878, 19.597], [-1.539, 7.068, 19.666], [2.194, 2.08, 19.69], [-4.1, 6.809, 20.64], [2.402, 4.628, 20.732]]}, "structure_relaxed_in_r2scan": {"lattice_angstrom": [[4.324, 4.324, 0.0], [-8.647, 8.647, 0.0], [2.38, -6.172, 37.164]], "species": ["Sn", "Sn", "Sn", "Sn", "Sn", "Sn", "Sn", "Sn", "Pd", "Pd", "Sn", "Sn", "Sn", "Sn", "Te", "Te", "Te", "Te", "Zn", "Zn", "Zn", "Zn", "Te", "Te", "Te", "Te", "Zn", "Zn", "Zn", "Zn", "Te", "Te", "Te", "Te", "Zn", "Zn", "Zn", "Zn", "Te", "Te", "Te", "Te", "Zn", "Zn", "Zn", "Zn", "Te", "Te", "Te", "Te", "Zn", "Zn", "Zn", "Zn", "Te", "Te", "Te", "Te", "Zn", "Zn", "Zn", "Zn", "Te", "Te", "Te", "Te", "Zn", "Zn", "Zn", "Zn", "Te", "Te", "Te", "Te", "Sn", "Sn", "Sn", "Pd", "Pd", "Sn", "Sn", "Sn", "Sn", "Sn", "Sn", "Sn", "Sn", "Pd", "Pd", "Sn", "Sn", "Sn", "Sn", "Sn", "Sn", "Sn", "Sn", "Pd", "Pd"], "cartesian_positions_angstrom": [[-2.537, 10.698, -15.283], [-1.784, 6.588, -15.276], [-6.631, 10.488, -15.243], [-1.98, 2.504, -15.293], [-4.612, 12.681, -14.393], [-3.91, 4.59, -14.286], [0.304, 4.632, -14.396], [-4.744, 8.348, -14.257], [-2.164, 8.643, -13.583], [0.009, 2.174, -13.373], [-3.21, 10.652, -11.991], [-1.116, 6.632, -11.999], [-6.389, 10.774, -11.847], [2.09, 6.524, -11.856], [-6.495, 8.528, -9.961], [-2.157, 4.442, -9.964], [-2.162, 8.642, -9.951], [2.158, 4.327, -9.865], [-4.327, 8.594, -8.419], [-4.327, 4.385, -8.42], [-8.599, 8.657, -8.386], [-0.054, 4.314, -8.385], [-0.0, 2.162, -6.862], [-0.0, 6.511, -6.896], [-4.324, 6.488, -6.847], [-4.324, 10.787, -6.893], [-2.162, 10.809, -5.35], [2.162, 2.162, -5.35], [2.162, 6.486, -5.35], [-2.162, 6.486, -5.35], [-6.486, 8.647, -3.822], [2.162, 4.324, -3.822], [-2.162, 4.324, -3.822], [-2.162, 8.647, -3.822], [0.0, 8.647, -2.293], [-4.324, 8.647, -2.293], [4.324, 4.324, -2.293], [0.0, 4.324, -2.293], [-4.324, 6.486, -0.764], [-4.324, 10.809, -0.764], [0.0, 2.162, -0.764], [0.0, 6.486, -0.764], [2.162, 6.486, 0.764], [-2.162, 6.486, 0.764], [-2.162, 10.809, 0.764], [2.162, 2.162, 0.764], [-2.162, 4.324, 2.293], [-2.162, 8.647, 2.293], [-6.486, 8.647, 2.293], [2.162, 4.324, 2.293], [4.324, 4.324, 3.822], [0.0, 4.324, 3.822], [0.0, 8.647, 3.822], [-4.324, 8.647, 3.822], [0.0, 2.162, 5.35], [0.0, 6.486, 5.35], [-4.324, 6.486, 5.35], [-4.324, 10.809, 5.35], [-2.162, 10.812, 6.89], [2.163, 2.097, 6.881], [2.165, 6.503, 6.86], [-2.167, 6.519, 6.875], [2.239, 4.305, 8.333], [-2.227, 4.347, 8.378], [-2.227, 8.661, 8.426], [-6.44, 8.609, 8.463], [0.034, 4.352, 9.714], [-4.306, 12.74, 9.954], [-4.404, 4.48, 9.937], [-4.31, 8.627, 10.12], [0.073, 2.173, 11.187], [-0.034, 6.48, 11.283], [-4.154, 10.762, 11.671], [-4.501, 6.457, 11.652], [-2.092, 2.452, 13.075], [-2.117, 5.515, 13.172], [2.127, 2.513, 13.273], [-4.019, 6.733, 14.57], [2.427, 4.711, 14.714], [-7.925, 9.282, 15.322], [-3.813, 9.274, 15.45], [-0.068, 8.589, 15.581], [-0.033, 4.461, 15.736], [-6.116, 7.109, 16.261], [-2.092, 6.499, 16.427], [-2.234, 2.381, 16.517], [-5.795, 11.309, 16.5], [0.31, 2.435, 17.636], [-1.937, 8.989, 17.656], [-4.54, 8.665, 18.54], [-3.686, 4.876, 18.66], [0.482, 5.022, 18.747], [4.326, 4.246, 18.681], [-1.674, 2.83, 19.653], [-2.371, 10.83, 19.657], [-1.529, 7.105, 19.696], [2.197, 2.068, 19.69], [-4.112, 6.815, 20.609], [2.395, 4.632, 20.762]]}}, {"contact_face": "(021)", "contact_strains_percent": [6.1, -5.8], "area_angstrom2": 56.1, "formula": "Pd7Sn28Te24Zn21", "electron_barrier_eV": 1.45, "hole_barrier_eV": 0.51, "interface_energy_J_per_m2": 0.55, "k_mesh": [6, 4, 1], "largest_force_eV_per_angstrom": 0.061, "relaxation_settled": true, "thickest_mixed_layer_angstrom": 0.0, "contact_atoms": 35, "contact_atoms_over_3.6_angstrom_from_the_semiconductors": 29, "structure_from_the_learned_potential": {"lattice_angstrom": [[4.324, 4.324, 0.0], [-8.647, 4.324, 0.0], [4.174, 0.14, 40.389]], "species": ["Sn", "Sn", "Sn", "Pd", "Sn", "Sn", "Pd", "Sn", "Sn", "Sn", "Te", "Te", "Te", "Zn", "Zn", "Zn", "Te", "Te", "Te", "Zn", "Zn", "Zn", "Te", "Te", "Te", "Zn", "Zn", "Zn", "Te", "Te", "Te", "Zn", "Zn", "Zn", "Te", "Te", "Te", "Zn", "Zn", "Zn", "Te", "Te", "Te", "Zn", "Zn", "Zn", "Te", "Te", "Te", "Zn", "Zn", "Zn", "Te", "Te", "Te", "Sn", "Sn", "Sn", "Pd", "Sn", "Sn", "Pd", "Sn", "Sn", "Sn", "Sn", "Sn", "Pd", "Sn", "Sn", "Sn", "Sn", "Pd", "Sn", "Sn", "Sn", "Sn", "Pd", "Sn", "Sn"], "cartesian_positions_angstrom": [[-1.218, 2.071, -15.443], [-6.631, 2.428, -14.838], [1.692, 3.683, -14.835], [-3.89, 1.839, -15.398], [-4.303, 4.489, -14.875], [-8.637, 4.05, -13.277], [0.026, 2.406, -13.085], [-0.386, 5.108, -12.933], [-2.232, 2.106, -11.713], [-6.346, 6.582, -11.733], [-6.444, 4.162, -10.076], [-2.228, 4.476, -10.023], [2.174, 4.335, -9.689], [-4.367, 4.328, -8.456], [-0.168, 4.315, -8.377], [-8.458, 4.335, -8.395], [-4.314, 6.478, -6.889], [0.005, 2.159, -6.87], [-0.014, 6.5, -6.886], [-2.162, 2.162, -5.35], [-2.162, 6.486, -5.35], [2.162, 2.162, -5.35], [-2.162, 4.324, -3.822], [-6.486, 4.324, -3.822], [2.162, 4.324, -3.822], [0.0, 0.0, -2.293], [0.0, 4.324, -2.293], [-4.324, 4.324, -2.293], [0.0, 2.162, -0.764], [0.0, 6.486, -0.764], [-4.324, 6.486, -0.764], [-2.162, 6.486, 0.764], [2.162, 2.162, 0.764], [-2.162, 2.162, 0.764], [-6.486, 4.324, 2.293], [2.162, 4.324, 2.293], [-2.162, 4.324, 2.293], [0.0, 4.324, 3.822], [-4.324, 4.324, 3.822], [0.0, 0.0, 3.822], [0.0, 6.486, 5.35], [-4.324, 6.486, 5.35], [0.0, 2.162, 5.35], [2.16, 2.157, 6.868], [-2.17, 2.145, 6.877], [-2.152, 6.508, 6.877], [-2.162, 4.328, 8.384], [2.168, 4.302, 8.413], [-6.498, 4.34, 8.421], [-4.305, 4.515, 9.911], [-4.331, 8.603, 9.986], [-0.019, 4.146, 9.904], [-4.314, 2.172, 11.201], [0.134, 2.092, 11.557], [-4.492, 6.521, 11.602], [-2.067, 6.62, 13.242], [-2.238, 2.105, 13.241], [0.759, 3.961, 14.469], [-1.946, 4.359, 14.614], [-4.629, 4.343, 14.796], [0.135, 0.057, 16.411], [-2.513, 0.456, 16.937], [-0.681, 6.026, 16.374], [-6.243, 6.364, 16.368], [-2.306, 3.134, 16.98], [-2.754, 6.813, 18.372], [0.274, 3.478, 18.673], [-7.076, 5.244, 18.829], [-4.405, 4.224, 18.911], [-1.169, 0.776, 19.287], [-4.744, 1.42, 20.56], [-5.797, 6.706, 20.78], [-3.146, 5.676, 20.961], [-2.117, 3.031, 21.147], [-7.41, 4.077, 21.36], [0.599, 3.332, 22.641], [-4.602, 4.424, 23.018], [-3.584, 1.748, 23.09], [-1.024, 0.454, 23.248], [-2.013, 6.071, 23.548]]}, "structure_relaxed_in_r2scan": {"lattice_angstrom": [[4.324, 4.324, 0.0], [-8.647, 4.324, 0.0], [4.244, 0.162, 40.302]], "species": ["Sn", "Sn", "Sn", "Pd", "Sn", "Sn", "Pd", "Sn", "Sn", "Sn", "Te", "Te", "Te", "Zn", "Zn", "Zn", "Te", "Te", "Te", "Zn", "Zn", "Zn", "Te", "Te", "Te", "Zn", "Zn", "Zn", "Te", "Te", "Te", "Zn", "Zn", "Zn", "Te", "Te", "Te", "Zn", "Zn", "Zn", "Te", "Te", "Te", "Zn", "Zn", "Zn", "Te", "Te", "Te", "Zn", "Zn", "Zn", "Te", "Te", "Te", "Sn", "Sn", "Sn", "Pd", "Sn", "Sn", "Pd", "Sn", "Sn", "Sn", "Sn", "Sn", "Pd", "Sn", "Sn", "Sn", "Sn", "Pd", "Sn", "Sn", "Sn", "Sn", "Pd", "Sn", "Sn"], "cartesian_positions_angstrom": [[-1.223, 2.035, -15.44], [-6.612, 2.501, -14.924], [1.665, 3.676, -14.851], [-3.899, 1.867, -15.365], [-4.279, 4.525, -14.801], [-8.694, 3.976, -13.32], [0.009, 2.36, -13.087], [-0.448, 5.051, -12.991], [-2.248, 2.069, -11.715], [-6.401, 6.592, -11.688], [-6.398, 4.156, -10.078], [-2.213, 4.464, -10.051], [2.185, 4.341, -9.663], [-4.345, 4.341, -8.452], [-0.171, 4.316, -8.382], [-8.419, 4.339, -8.398], [-4.308, 6.483, -6.882], [0.005, 2.162, -6.866], [-0.01, 6.505, -6.885], [-2.162, 2.162, -5.35], [-2.162, 6.486, -5.35], [2.162, 2.162, -5.35], [-2.162, 4.324, -3.822], [-6.486, 4.324, -3.822], [2.162, 4.324, -3.822], [0.0, 0.0, -2.293], [0.0, 4.324, -2.293], [-4.324, 4.324, -2.293], [0.0, 2.162, -0.764], [0.0, 6.486, -0.764], [-4.324, 6.486, -0.764], [-2.162, 6.486, 0.764], [2.162, 2.162, 0.764], [-2.162, 2.162, 0.764], [-6.486, 4.324, 2.293], [2.162, 4.324, 2.293], [-2.162, 4.324, 2.293], [0.0, 4.324, 3.822], [-4.324, 4.324, 3.822], [0.0, 0.0, 3.822], [0.0, 6.486, 5.35], [-4.324, 6.486, 5.35], [0.0, 2.162, 5.35], [2.161, 2.168, 6.872], [-2.174, 2.145, 6.882], [-2.15, 6.517, 6.881], [-2.166, 4.334, 8.38], [2.168, 4.309, 8.418], [-6.493, 4.354, 8.418], [-4.303, 4.555, 9.921], [-4.321, 8.632, 9.984], [-0.027, 4.141, 9.914], [-4.328, 2.184, 11.188], [0.11, 2.108, 11.589], [-4.49, 6.57, 11.605], [-2.067, 6.578, 13.225], [-2.29, 2.116, 13.249], [0.719, 3.943, 14.534], [-1.996, 4.352, 14.638], [-4.697, 4.293, 14.908], [0.173, 0.065, 16.402], [-2.49, 0.481, 16.94], [-0.683, 6.0, 16.407], [-6.236, 6.417, 16.428], [-2.3, 3.154, 17.01], [-2.769, 6.809, 18.385], [0.274, 3.446, 18.652], [-7.063, 5.262, 18.814], [-4.416, 4.225, 18.887], [-1.162, 0.765, 19.29], [-4.743, 1.389, 20.511], [-5.757, 6.706, 20.761], [-3.117, 5.634, 20.948], [-2.092, 3.012, 21.136], [-7.395, 4.04, 21.328], [0.606, 3.335, 22.581], [-4.579, 4.39, 22.975], [-3.576, 1.721, 23.066], [-0.996, 0.442, 23.232], [-1.994, 6.026, 23.531]]}}, {"contact_face": "(110)", "contact_strains_percent": [6.3, 3.2], "area_angstrom2": 93.5, "formula": "Pd12Sn37Te40Zn35", "electron_barrier_eV": 1.19, "hole_barrier_eV": 0.77, "interface_energy_J_per_m2": 0.49, "k_mesh": [4, 4, 1], "largest_force_eV_per_angstrom": 0.047, "relaxation_settled": true, "thickest_mixed_layer_angstrom": 0.0, "contact_atoms": 49, "contact_atoms_over_3.6_angstrom_from_the_semiconductors": 35, "structure_from_the_learned_potential": {"lattice_angstrom": [[4.324, 8.647, 0.0], [-8.647, 4.324, 0.0], [2.432, 3.626, 36.863]], "species": ["Sn", "Sn", "Sn", "Sn", "Sn", "Pd", "Pd", "Sn", "Sn", "Sn", "Sn", "Pd", "Sn", "Te", "Te", "Te", "Te", "Te", "Zn", "Zn", "Zn", "Zn", "Zn", "Te", "Te", "Te", "Te", "Te", "Zn", "Zn", "Zn", "Zn", "Zn", "Te", "Te", "Te", "Te", "Te", "Zn", "Zn", "Zn", "Zn", "Zn", "Te", "Te", "Te", "Te", "Te", "Zn", "Zn", "Zn", "Zn", "Zn", "Te", "Te", "Te", "Te", "Te", "Zn", "Zn", "Zn", "Zn", "Zn", "Te", "Te", "Te", "Te", "Te", "Zn", "Zn", "Zn", "Zn", "Zn", "Te", "Te", "Te", "Te", "Te", "Zn", "Zn", "Zn", "Zn", "Zn", "Te", "Te", "Te", "Te", "Te", "Sn", "Sn", "Sn", "Sn", "Sn", "Pd", "Pd", "Sn", "Sn", "Sn", "Pd", "Sn", "Pd", "Sn", "Sn", "Pd", "Sn", "Sn", "Sn", "Sn", "Sn", "Sn", "Pd", "Pd", "Sn", "Sn", "Sn", "Sn", "Sn", "Sn", "Sn", "Sn", "Pd", "Pd", "Sn", "Sn"], "cartesian_positions_angstrom": [[-0.648, 0.857, -14.612], [-2.62, 7.43, -14.484], [-4.972, 10.762, -13.835], [-2.609, 4.42, -13.601], [-5.984, 3.393, -13.294], [-4.788, 5.933, -13.125], [1.829, 8.285, -12.889], [0.305, 5.942, -12.914], [-0.808, 9.097, -12.593], [-4.361, 8.376, -12.103], [-1.418, 2.166, -11.825], [-2.205, 6.564, -11.794], [-6.983, 6.435, -11.601], [2.22, 8.508, -10.072], [-2.168, 4.465, -9.96], [-6.52, 4.12, -9.951], [2.1, 4.477, -9.896], [-2.138, 8.689, -9.896], [-4.35, 4.333, -8.457], [4.331, 8.62, -8.429], [0.118, 8.674, -8.45], [-0.089, 4.357, -8.348], [-4.39, 8.631, -8.349], [0.009, 10.82, -6.906], [-4.324, 6.46, -6.88], [-4.332, 10.811, -6.866], [-0.009, 2.151, -6.904], [0.011, 6.534, -6.874], [2.162, 6.486, -5.35], [-2.162, 2.162, -5.35], [-2.162, 6.486, -5.35], [-2.162, 10.809, -5.35], [-6.486, 6.486, -5.35], [2.162, 8.647, -3.822], [-2.162, 4.324, -3.822], [-2.162, 8.647, -3.822], [-6.486, 4.324, -3.822], [-6.486, 8.647, -3.822], [-4.324, 8.647, -2.293], [0.0, 0.0, -2.293], [0.0, 4.324, -2.293], [0.0, 8.647, -2.293], [-4.324, 4.324, -2.293], [-4.324, 10.809, -0.764], [0.0, 2.162, -0.764], [0.0, 6.486, -0.764], [0.0, 10.809, -0.764], [-4.324, 6.486, -0.764], [-2.162, 6.486, 0.764], [-2.162, 10.809, 0.764], [-6.486, 6.486, 0.764], [2.162, 6.486, 0.764], [-2.162, 2.162, 0.764], [-2.162, 8.647, 2.293], [-6.486, 4.324, 2.293], [-6.486, 8.647, 2.293], [2.162, 8.647, 2.293], [-2.162, 4.324, 2.293], [0.0, 4.324, 3.822], [0.0, 8.647, 3.822], [-4.324, 4.324, 3.822], [-4.324, 8.647, 3.822], [-8.647, 4.324, 3.822], [0.0, 6.486, 5.35], [0.0, 10.809, 5.35], [-4.324, 6.486, 5.35], [-4.324, 10.809, 5.35], [0.0, 2.162, 5.35], [-6.486, 6.494, 6.876], [2.162, 6.476, 6.864], [-2.159, 2.165, 6.881], [-2.167, 6.494, 6.867], [-2.16, 10.787, 6.863], [-6.46, 4.305, 8.374], [2.147, 8.627, 8.402], [-2.237, 8.641, 8.418], [-2.17, 4.345, 8.416], [-6.438, 8.658, 8.431], [-4.303, 12.774, 9.862], [-0.056, 8.64, 9.873], [0.023, 4.45, 9.876], [-4.329, 4.389, 9.969], [-4.344, 8.697, 10.094], [0.073, 2.122, 11.193], [-0.216, 10.802, 11.393], [-0.038, 6.552, 11.5], [-4.124, 10.838, 11.63], [-4.367, 6.487, 11.562], [-2.183, 1.651, 12.885], [2.236, 7.339, 13.261], [-2.336, 4.889, 13.46], [-7.349, 6.083, 13.881], [-5.791, 3.448, 14.261], [-4.699, 6.143, 14.258], [-0.376, 6.746, 14.344], [0.501, 4.295, 15.018], [-1.638, 9.17, 14.841], [-4.529, 8.688, 15.297], [2.337, 6.302, 15.778], [-2.2, 2.276, 15.798], [-3.987, 4.202, 16.161], [-4.235, 12.57, 15.959], [-2.343, 6.382, 16.189], [0.248, 2.294, 17.039], [0.536, 8.167, 16.762], [-5.711, 6.148, 16.889], [0.734, 5.01, 17.882], [-1.581, 11.267, 17.366], [-2.815, 4.112, 18.585], [-5.067, 10.608, 18.37], [-1.251, 6.731, 18.672], [-7.853, 4.285, 18.691], [-3.892, 7.811, 18.744], [-1.762, 1.128, 18.74], [-0.995, 9.306, 19.668], [1.171, 2.597, 19.708], [0.968, 6.763, 20.467], [-5.495, 4.421, 20.263], [-2.289, 5.908, 21.047], [-4.45, 12.53, 21.302], [-5.058, 7.013, 21.159], [1.562, 9.295, 21.244], [-3.691, 9.552, 21.442], [-1.249, 3.036, 21.519]]}, "structure_relaxed_in_r2scan": {"lattice_angstrom": [[4.324, 8.647, 0.0], [-8.647, 4.324, 0.0], [2.426, 3.555, 36.892]], "species": ["Sn", "Sn", "Sn", "Sn", "Sn", "Pd", "Pd", "Sn", "Sn", "Sn", "Sn", "Pd", "Sn", "Te", "Te", "Te", "Te", "Te", "Zn", "Zn", "Zn", "Zn", "Zn", "Te", "Te", "Te", "Te", "Te", "Zn", "Zn", "Zn", "Zn", "Zn", "Te", "Te", "Te", "Te", "Te", "Zn", "Zn", "Zn", "Zn", "Zn", "Te", "Te", "Te", "Te", "Te", "Zn", "Zn", "Zn", "Zn", "Zn", "Te", "Te", "Te", "Te", "Te", "Zn", "Zn", "Zn", "Zn", "Zn", "Te", "Te", "Te", "Te", "Te", "Zn", "Zn", "Zn", "Zn", "Zn", "Te", "Te", "Te", "Te", "Te", "Zn", "Zn", "Zn", "Zn", "Zn", "Te", "Te", "Te", "Te", "Te", "Sn", "Sn", "Sn", "Sn", "Sn", "Pd", "Pd", "Sn", "Sn", "Sn", "Pd", "Sn", "Pd", "Sn", "Sn", "Pd", "Sn", "Sn", "Sn", "Sn", "Sn", "Sn", "Pd", "Pd", "Sn", "Sn", "Sn", "Sn", "Sn", "Sn", "Sn", "Sn", "Pd", "Pd", "Sn", "Sn"], "cartesian_positions_angstrom": [[-0.677, 0.85, -14.608], [-2.684, 7.426, -14.505], [-4.949, 10.754, -13.813], [-2.613, 4.42, -13.589], [-5.866, 3.39, -13.33], [-4.805, 5.948, -13.129], [1.79, 8.25, -12.865], [0.267, 5.954, -12.906], [-0.85, 9.063, -12.62], [-4.344, 8.366, -12.085], [-1.403, 2.112, -11.827], [-2.21, 6.522, -11.719], [-6.982, 6.447, -11.576], [2.224, 8.476, -10.07], [-2.16, 4.432, -9.969], [-6.527, 4.108, -9.969], [2.102, 4.486, -9.886], [-2.122, 8.674, -9.889], [-4.355, 4.334, -8.47], [4.341, 8.616, -8.43], [0.129, 8.676, -8.452], [-0.09, 4.358, -8.34], [-4.386, 8.626, -8.353], [0.01, 10.823, -6.902], [-4.324, 6.457, -6.878], [-4.329, 10.805, -6.858], [-0.012, 2.146, -6.896], [0.012, 6.535, -6.864], [2.162, 6.486, -5.35], [-2.162, 2.162, -5.35], [-2.162, 6.486, -5.35], [-2.162, 10.809, -5.35], [-6.486, 6.486, -5.35], [2.162, 8.647, -3.822], [-2.162, 4.324, -3.822], [-2.162, 8.647, -3.822], [-6.486, 4.324, -3.822], [-6.486, 8.647, -3.822], [-4.324, 8.647, -2.293], [0.0, 0.0, -2.293], [0.0, 4.324, -2.293], [0.0, 8.647, -2.293], [-4.324, 4.324, -2.293], [-4.324, 10.809, -0.764], [0.0, 2.162, -0.764], [0.0, 6.486, -0.764], [0.0, 10.809, -0.764], [-4.324, 6.486, -0.764], [-2.162, 6.486, 0.764], [-2.162, 10.809, 0.764], [-6.486, 6.486, 0.764], [2.162, 6.486, 0.764], [-2.162, 2.162, 0.764], [-2.162, 8.647, 2.293], [-6.486, 4.324, 2.293], [-6.486, 8.647, 2.293], [2.162, 8.647, 2.293], [-2.162, 4.324, 2.293], [0.0, 4.324, 3.822], [0.0, 8.647, 3.822], [-4.324, 4.324, 3.822], [-4.324, 8.647, 3.822], [-8.647, 4.324, 3.822], [0.0, 6.486, 5.35], [0.0, 10.809, 5.35], [-4.324, 6.486, 5.35], [-4.324, 10.809, 5.35], [0.0, 2.162, 5.35], [-6.488, 6.49, 6.883], [2.157, 6.483, 6.853], [-2.162, 2.179, 6.889], [-2.173, 6.516, 6.871], [-2.158, 10.793, 6.872], [-6.445, 4.31, 8.383], [2.119, 8.628, 8.373], [-2.252, 8.656, 8.425], [-2.201, 4.374, 8.406], [-6.492, 8.674, 8.408], [-4.323, 12.758, 9.812], [-0.06, 8.672, 9.886], [-0.015, 4.526, 9.882], [-4.317, 4.382, 10.015], [-4.406, 8.765, 10.045], [-0.082, 2.131, 11.09], [-0.227, 10.809, 11.442], [-0.152, 6.581, 11.523], [-4.157, 10.865, 11.604], [-4.456, 6.57, 11.548], [-2.21, 1.535, 12.903], [2.192, 7.246, 13.232], [-2.205, 4.701, 13.658], [-6.878, 6.33, 13.358], [-5.982, 3.577, 14.342], [-4.35, 6.284, 14.298], [-0.277, 6.665, 14.442], [0.657, 4.172, 15.044], [-1.536, 9.246, 14.947], [-4.419, 8.776, 15.385], [2.37, 6.325, 15.794], [-2.117, 2.21, 15.78], [-3.951, 4.164, 16.123], [-4.257, 12.615, 15.99], [-2.28, 6.404, 16.211], [0.319, 2.243, 17.028], [0.592, 8.162, 16.864], [-5.638, 6.173, 16.777], [0.815, 5.021, 17.96], [-1.533, 11.299, 17.456], [-2.802, 4.135, 18.576], [-5.034, 10.55, 18.32], [-1.254, 6.683, 18.687], [-7.892, 4.224, 18.742], [-3.907, 7.739, 18.752], [-1.736, 1.163, 18.813], [-1.024, 9.247, 19.695], [1.244, 2.555, 19.702], [0.925, 6.722, 20.536], [-5.513, 4.385, 20.275], [-2.271, 5.807, 21.046], [-4.471, 12.501, 21.363], [-5.037, 6.93, 21.249], [1.559, 9.25, 21.327], [-3.731, 9.48, 21.455], [-1.222, 2.968, 21.525]]}}, {"contact_face": "(001)", "contact_strains_percent": [5.9, -5.8], "area_angstrom2": 74.8, "formula": "Pd11Sn44Te32Zn28", "electron_barrier_eV": 1.12, "hole_barrier_eV": 0.84, "interface_energy_J_per_m2": 0.7, "k_mesh": [4, 2, 1], "largest_force_eV_per_angstrom": 0.09, "relaxation_settled": true, "thickest_mixed_layer_angstrom": 0.0, "contact_atoms": 55, "contact_atoms_over_3.6_angstrom_from_the_semiconductors": 47, "structure_from_the_learned_potential": {"lattice_angstrom": [[4.324, 4.324, 0.0], [-8.647, 8.647, 0.0], [-3.216, 1.987, 42.626]], "species": ["Sn", "Sn", "Sn", "Sn", "Sn", "Sn", "Sn", "Sn", "Pd", "Pd", "Pd", "Sn", "Sn", "Sn", "Sn", "Te", "Te", "Te", "Te", "Zn", "Zn", "Zn", "Zn", "Te", "Te", "Te", "Te", "Zn", "Zn", "Zn", "Zn", "Te", "Te", "Te", "Te", "Zn", "Zn", "Zn", "Zn", "Te", "Te", "Te", "Te", "Zn", "Zn", "Zn", "Zn", "Te", "Te", "Te", "Te", "Zn", "Zn", "Zn", "Zn", "Te", "Te", "Te", "Te", "Zn", "Zn", "Zn", "Zn", "Te", "Te", "Te", "Te", "Zn", "Zn", "Zn", "Zn", "Te", "Te", "Te", "Te", "Sn", "Sn", "Sn", "Sn", "Sn", "Pd", "Sn", "Pd", "Sn", "Sn", "Sn", "Sn", "Sn", "Sn", "Sn", "Sn", "Pd", "Pd", "Sn", "Sn", "Sn", "Sn", "Sn", "Sn", "Sn", "Sn", "Sn", "Sn", "Pd", "Pd", "Sn", "Sn", "Sn", "Sn", "Sn", "Sn", "Sn", "Sn", "Pd", "Pd"], "cartesian_positions_angstrom": [[4.006, 4.024, -15.782], [-2.557, 6.358, -15.407], [-5.25, 7.73, -15.449], [1.413, 5.668, -15.41], [-3.132, 9.79, -14.615], [-0.846, 3.731, -14.487], [-0.287, 8.615, -14.495], [-6.823, 10.496, -14.462], [-0.732, 1.215, -13.639], [-7.208, 7.922, -13.596], [-0.583, 6.19, -13.509], [-5.222, 11.783, -12.392], [1.622, 6.206, -11.985], [-2.566, 6.503, -11.798], [-5.675, 6.683, -11.773], [-6.403, 8.88, -10.01], [-2.223, 4.205, -10.0], [-2.163, 8.768, -9.927], [2.119, 4.223, -9.868], [-8.558, 8.648, -8.473], [0.002, 8.629, -8.392], [-4.384, 8.71, -8.374], [-0.068, 4.266, -8.391], [-0.008, 2.126, -6.88], [-0.015, 6.459, -6.901], [-4.313, 6.496, -6.906], [-4.312, 10.858, -6.871], [-2.162, 10.809, -5.35], [2.162, 2.162, -5.35], [2.162, 6.486, -5.35], [-2.162, 6.486, -5.35], [-6.486, 8.647, -3.822], [2.162, 4.324, -3.822], [-2.162, 4.324, -3.822], [-2.162, 8.647, -3.822], [0.0, 8.647, -2.293], [-4.324, 8.647, -2.293], [4.324, 4.324, -2.293], [0.0, 4.324, -2.293], [-4.324, 6.486, -0.764], [-4.324, 10.809, -0.764], [0.0, 2.162, -0.764], [0.0, 6.486, -0.764], [2.162, 6.486, 0.764], [-2.162, 6.486, 0.764], [-2.162, 10.809, 0.764], [2.162, 2.162, 0.764], [-2.162, 4.324, 2.293], [-2.162, 8.647, 2.293], [-6.486, 8.647, 2.293], [2.162, 4.324, 2.293], [4.324, 4.324, 3.822], [0.0, 4.324, 3.822], [0.0, 8.647, 3.822], [-4.324, 8.647, 3.822], [0.0, 2.162, 5.35], [0.0, 6.486, 5.35], [-4.324, 6.486, 5.35], [-4.324, 10.809, 5.35], [-2.165, 10.842, 6.868], [2.161, 2.155, 6.882], [2.167, 6.455, 6.863], [-2.164, 6.488, 6.851], [-2.12, 4.315, 8.37], [2.177, 4.312, 8.428], [-2.213, 8.657, 8.377], [-6.504, 8.653, 8.448], [-4.325, 4.309, 9.766], [0.012, 4.234, 9.941], [-4.338, 8.761, 9.967], [-4.336, 12.953, 10.018], [0.016, 6.537, 11.357], [0.151, 2.158, 11.536], [-4.305, 6.424, 11.319], [-4.51, 10.819, 11.599], [-2.162, 6.501, 13.356], [-2.102, 2.45, 13.347], [-2.172, 10.636, 13.293], [-5.158, 11.822, 15.414], [0.816, 1.439, 15.02], [-1.75, 4.477, 15.03], [0.896, 4.521, 14.798], [-2.476, 8.583, 14.948], [0.054, 8.933, 15.812], [-5.167, 8.575, 14.809], [-0.906, 3.124, 17.283], [-2.528, 10.781, 16.644], [-5.224, 12.051, 18.471], [-1.548, 6.596, 16.892], [1.278, 5.49, 17.609], [-7.199, 9.72, 17.914], [0.746, 3.417, 19.451], [-4.219, 7.117, 16.932], [-1.857, 7.236, 19.881], [-4.15, 9.195, 18.685], [0.792, 5.976, 20.613], [-5.915, 7.7, 21.031], [-8.302, 9.615, 20.783], [-0.69, 9.849, 18.977], [-1.334, 3.744, 21.33], [-3.799, 10.087, 21.56], [-6.223, 11.784, 21.663], [-3.762, 5.418, 21.715], [-1.693, 1.325, 22.744], [-3.915, 7.836, 23.035], [-7.867, 10.315, 23.941], [-1.332, 8.197, 23.78], [0.003, 5.434, 23.703], [-6.402, 7.718, 24.115], [-2.079, 3.273, 24.706], [-4.182, 9.868, 24.92], [-5.697, 12.457, 24.871], [-3.42, 5.939, 25.007], [0.38, 3.556, 25.897], [-5.982, 5.762, 25.998]]}, "structure_relaxed_in_r2scan": {"lattice_angstrom": [[4.324, 4.324, 0.0], [-8.647, 8.647, 0.0], [-3.227, 2.024, 42.621]], "species": ["Sn", "Sn", "Sn", "Sn", "Sn", "Sn", "Sn", "Sn", "Pd", "Pd", "Pd", "Sn", "Sn", "Sn", "Sn", "Te", "Te", "Te", "Te", "Zn", "Zn", "Zn", "Zn", "Te", "Te", "Te", "Te", "Zn", "Zn", "Zn", "Zn", "Te", "Te", "Te", "Te", "Zn", "Zn", "Zn", "Zn", "Te", "Te", "Te", "Te", "Zn", "Zn", "Zn", "Zn", "Te", "Te", "Te", "Te", "Zn", "Zn", "Zn", "Zn", "Te", "Te", "Te", "Te", "Zn", "Zn", "Zn", "Zn", "Te", "Te", "Te", "Te", "Zn", "Zn", "Zn", "Zn", "Te", "Te", "Te", "Te", "Sn", "Sn", "Sn", "Sn", "Sn", "Pd", "Sn", "Pd", "Sn", "Sn", "Sn", "Sn", "Sn", "Sn", "Sn", "Sn", "Pd", "Pd", "Sn", "Sn", "Sn", "Sn", "Sn", "Sn", "Sn", "Sn", "Sn", "Sn", "Pd", "Pd", "Sn", "Sn", "Sn", "Sn", "Sn", "Sn", "Sn", "Sn", "Pd", "Pd"], "cartesian_positions_angstrom": [[4.002, 4.005, -15.779], [-2.609, 6.316, -15.385], [-5.277, 7.704, -15.482], [1.42, 5.618, -15.39], [-3.153, 9.703, -14.653], [-0.844, 3.738, -14.547], [-0.342, 8.551, -14.635], [-6.775, 10.431, -14.427], [-0.687, 1.265, -13.636], [-7.217, 7.833, -13.64], [-0.61, 6.18, -13.487], [-5.219, 11.846, -12.412], [1.619, 6.243, -12.004], [-2.594, 6.508, -11.765], [-5.673, 6.813, -11.725], [-6.385, 8.955, -9.937], [-2.219, 4.214, -9.972], [-2.161, 8.791, -9.943], [2.122, 4.267, -9.883], [-8.56, 8.651, -8.474], [-0.011, 8.624, -8.399], [-4.355, 8.712, -8.35], [-0.063, 4.272, -8.392], [-0.007, 2.132, -6.871], [-0.015, 6.459, -6.888], [-4.311, 6.492, -6.89], [-4.307, 10.868, -6.853], [-2.162, 10.809, -5.35], [2.162, 2.162, -5.35], [2.162, 6.486, -5.35], [-2.162, 6.486, -5.35], [-6.486, 8.647, -3.822], [2.162, 4.324, -3.822], [-2.162, 4.324, -3.822], [-2.162, 8.647, -3.822], [0.0, 8.647, -2.293], [-4.324, 8.647, -2.293], [4.324, 4.324, -2.293], [0.0, 4.324, -2.293], [-4.324, 6.486, -0.764], [-4.324, 10.809, -0.764], [0.0, 2.162, -0.764], [0.0, 6.486, -0.764], [2.162, 6.486, 0.764], [-2.162, 6.486, 0.764], [-2.162, 10.809, 0.764], [2.162, 2.162, 0.764], [-2.162, 4.324, 2.293], [-2.162, 8.647, 2.293], [-6.486, 8.647, 2.293], [2.162, 4.324, 2.293], [4.324, 4.324, 3.822], [0.0, 4.324, 3.822], [0.0, 8.647, 3.822], [-4.324, 8.647, 3.822], [0.0, 2.162, 5.35], [0.0, 6.486, 5.35], [-4.324, 6.486, 5.35], [-4.324, 10.809, 5.35], [-2.163, 10.836, 6.878], [2.16, 2.143, 6.891], [2.166, 6.446, 6.875], [-2.163, 6.487, 6.86], [-2.122, 4.311, 8.363], [2.177, 4.296, 8.425], [-2.2, 8.653, 8.376], [-6.504, 8.641, 8.444], [-4.318, 4.298, 9.79], [0.007, 4.2, 9.946], [-4.326, 8.734, 9.973], [-4.337, 12.92, 10.024], [0.02, 6.504, 11.358], [0.113, 2.117, 11.536], [-4.281, 6.416, 11.361], [-4.497, 10.783, 11.602], [-2.12, 6.521, 13.386], [-2.14, 2.432, 13.36], [-2.171, 10.652, 13.314], [-5.162, 11.85, 15.475], [0.856, 1.387, 14.926], [-1.748, 4.476, 15.028], [0.936, 4.434, 14.811], [-2.463, 8.586, 14.99], [0.068, 8.967, 15.777], [-5.172, 8.628, 14.836], [-1.0, 3.25, 17.386], [-2.512, 10.815, 16.654], [-5.157, 12.091, 18.507], [-1.504, 6.591, 16.974], [1.325, 5.482, 17.57], [-7.184, 9.828, 17.821], [0.778, 3.392, 19.423], [-4.174, 7.135, 16.904], [-1.892, 7.261, 19.943], [-4.138, 9.2, 18.675], [0.804, 5.963, 20.628], [-5.954, 7.794, 21.052], [-8.342, 9.603, 20.752], [-0.742, 9.988, 19.041], [-1.299, 3.736, 21.282], [-3.765, 10.069, 21.563], [-6.243, 11.775, 21.664], [-3.734, 5.415, 21.682], [-1.68, 1.33, 22.743], [-3.943, 7.828, 23.056], [-7.844, 10.327, 23.9], [-1.348, 8.172, 23.82], [-0.004, 5.393, 23.669], [-6.449, 7.714, 24.095], [-2.126, 3.251, 24.706], [-4.269, 9.864, 24.958], [-5.708, 12.499, 24.879], [-3.42, 5.947, 24.995], [0.343, 3.567, 25.857], [-6.001, 5.727, 25.952]]}}], "notes_on_the_results": {"notes": ["in cells 1, 2, 3 and 4 the two interfaces together are rich in the semiconductor's anions, as the search could choose among a face's endings and add atoms; a real contact with fewer to draw on could have another barrier", "the search could add or remove atoms at the chemical potentials given, as if from a reservoir, and the interface energy includes what that gained; had the two crystals been their only source, with pure elements left over, the same cells would give 0.84 J/m², or less if those elements reacted in turn", "the calculated gap is 0.2 to 0.4 eV narrower than the measured one"]}, "run_times": ["structure search with the learned potential PET-MAD, 5 runs (61 to 124 atoms): 307 to 875 s each on 16 vCPUs (AMD EPYC).", "r²SCAN relaxation in our DFT code, 4 runs (80 to 124 atoms): 73 to 257 s each on 16 vCPUs (AMD EPYC).", "r²SCAN single point in our DFT code (99 atoms): 419 s on 16 vCPUs (Intel Xeon).", "r²SCAN single point in our DFT code, 2 runs (80 to 115 atoms): 123 to 141 s each on 16 vCPUs (AMD EPYC).", "r²SCAN single point in our DFT code (124 atoms): 134 s on 60 vCPUs (Intel Xeon)."]}